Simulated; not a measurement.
{"material": "amorphous SiO₂/largely crystalline HfO₂ with an oxide layer of Pm", "family": "dipole layers between amorphous silica and largely crystalline hafnia", "design": {"dopant": "Pm", "codopant": null, "share": 50}, "added_cations_1e14_per_cm2": {"Pm": 7.26}, "method": "Learned potentials made this structure. NEP89 quenched the two films, and PET-MAD relaxed them, and then, with every mass set to 25 u, melted the middle of the stack at 5000 K, held it at 3200 K for 4.5 ps, cooled it to 1400 K in 9 ps and then to 100 K, and relaxed it. r²SCAN in our DFT code at 500 eV (PAW, Γ point, dipole correction) then relaxed it for up to 12 steps, towards 0.12 eV/Å. Atoms tagged 0 stayed where the potentials put them, and those tagged 2 moved as one body. The undoped stacks' and crystalline oxides' values were calculated beforehand in our DFT code, with the same PAW files. A threshold shift is the vacuum step of a blank, which is the same stack with a layer of HfO₂, less this stack's. The learned potential is poor for open 4f shells, so it melted La in place of Pm, and only the DFT relaxation tells the two apart. There Pm is trivalent, with its 4f electrons held in the core, so their levels are left out of the gap.", "check_against_measurements": "This method missed its check: for six elements, differences between mean shifts were 0.32 V off, where 0.25 was allowed and predicting no change gives 0.44. That supports a large change's direction, and not its size. The other quantities are unchecked. No measured shift was compared for Pm.", "limits": "There is no silicon channel, gate metal or fixed charge, and the layer was put at the interface by hand. The potentials have no explicit long-range electrostatics. PET-MAD's energies favour large dipoles more than r²SCAN's do, so it probably exaggerates differences between layers. The slab's free faces can set its gap. The melt's height is fixed by an assumed volume for each oxide, which the added thickness mostly repeats.", "note": "This is one small glass. Its step scatters from glass to glass by 0.6 to 1.2 V, depending on the layer, so only the mean of many is a prediction. A state's shares are as our DFT code divides it among the atoms, and another division would give other shares.", "caution": "Some of these results are doubtful; see the notes after them.", "zero_of_the_shifts": "The blank only adds HfO₂ to HfO₂, which should shift nothing, yet its vacuum step lies 0.26 ± 0.05 V from that of the stack with no layer, for an unknown cause. So the zero of these shifts is unsure by about that much, and those from the blank were mostly more negative than the measured ones.", "threshold_shift_of_all_cells_V": {"mean": -0.532, "standard_error": 0.08, "cells": 127, "mean_from_the_stack_with_no_layer": -0.267}, "r2SCAN": {"vacuum_step_hafnia_less_silica_eV": -1.062, "slab_gap_eV": 4.137, "highest_filled_state_shares": {"O": 0.96, "Si": 0.0, "Hf": 0.04, "Pm": 0.0}, "lowest_empty_state_shares": {"O": 0.41, "Si": 0.0, "Hf": 0.59, "Pm": 0.01}, "threshold_shift_V": -0.556, "largest_force_left_eV_per_angstrom": 0.112, "dopants": {"Pm": {"effective_coordination_number": 5.2, "oxygen_bond_angstrom": 2.35, "share_of_its_oxygens_on_Si": 0.5, "share_of_its_oxygens_on_Hf": 0.65}}, "Si_O_Si_bridges": 40, "oxygens_on_one_Si": 16, "O_O_bonds": 0}, "structure_from_the_learned_potentials": {"cell_angstrom": [10.5, 10.5, 29.0], "elements": "O O O O Si O Si O O O O O Si O O Si Si Si O Si Si O O O Si O Si O O Si O O O Si O O O O O Si Si O O Si O O O O O Si Si O O O O O O Si Si O Si O O O Si Si O O Si O O Si O O Hf Hf O O O O O O O O O Hf Hf O Hf O Hf Hf Hf Hf O O Hf O Hf O O O O O O O O Hf Hf O Hf Hf Hf O O O Hf O O O O O O Hf O Hf O O O O O O Hf Hf O O O Hf O O O O Hf Hf O Pm Pm O O O Pm Pm O O O O O O O Pm Pm Pm Pm O", "tags": "10110000110111101011100100001110110111110001000101110100000011100101001011211212112221121211122221221211121222221122222121121111121221211112221211111111111111111111", "positions_angstrom": [[3.514, 8.392, 10.148], [8.443, 6.073, 7.675], [5.96, 4.706, 11.928], [5.547, 10.0, 11.741], [9.724, 2.888, 8.156], [2.887, 0.908, 7.86], [4.263, 3.494, 6.828], [10.034, 6.24, 5.665], [0.746, 8.74, 10.049], [2.706, 1.543, 12.868], [4.219, 4.968, 6.161], [9.832, 6.555, 10.12], [3.656, 1.715, 9.013], [6.652, 7.344, 11.91], [1.926, 6.301, 9.989], [7.697, 0.242, 5.686], [2.46, 2.531, 11.616], [8.454, 5.959, 6.042], [6.662, 1.82, 11.053], [4.322, 5.062, 11.718], [6.851, 8.954, 15.514], [3.634, 6.554, 8.023], [2.22, 6.694, 5.859], [0.197, 0.48, 11.548], [1.938, 1.7, 6.774], [7.77, 4.581, 5.451], [6.352, 8.117, 5.945], [4.83, 7.526, 5.801], [7.642, 5.449, 10.075], [6.05, 0.452, 10.507], [9.107, 2.344, 12.228], [3.028, 2.708, 6.072], [8.921, 8.772, 8.759], [8.99, 5.608, 9.126], [8.655, 2.882, 6.969], [9.538, 2.007, 9.559], [0.086, 5.399, 15.708], [8.249, 5.119, 12.632], [2.705, 1.552, 10.324], [10.194, 1.933, 11.072], [7.491, 9.409, 8.329], [9.236, 10.458, 5.242], [0.541, 7.594, 7.76], [1.419, 9.49, 15.549], [6.641, 9.567, 5.213], [3.904, 3.24, 8.421], [10.012, 4.357, 8.791], [7.004, 9.926, 9.747], [6.643, 8.289, 7.528], [3.409, 6.899, 9.592], [7.197, 5.83, 11.611], [6.955, 9.073, 13.84], [7.672, 0.173, 7.32], [0.818, 7.226, 12.241], [0.144, 10.117, 7.527], [0.609, 8.67, 5.358], [5.844, 3.1, 6.657], [0.024, 8.908, 8.608], [0.727, 7.261, 6.159], [7.322, 1.73, 5.134], [0.732, 7.154, 10.652], [0.912, 3.052, 11.39], [4.452, 5.922, 10.371], [1.306, 0.767, 5.602], [0.179, 10.134, 5.897], [5.876, 8.65, 12.643], [0.671, 2.4, 7.575], [7.611, 10.283, 16.152], [3.73, 6.478, 6.426], [7.495, 7.1, 5.399], [4.961, 0.879, 9.403], [7.357, 3.101, 6.04], [7.339, 1.973, 19.016], [9.875, 1.949, 20.264], [7.407, 7.154, 23.438], [3.045, 1.494, 17.707], [5.352, 8.605, 15.958], [8.554, 1.904, 23.866], [9.928, 0.129, 18.191], [8.881, 3.655, 22.053], [4.638, 1.88, 20.305], [8.671, 7.361, 18.753], [3.304, 5.4, 23.864], [0.907, 3.651, 21.86], [0.868, 8.903, 23.819], [0.064, 6.938, 19.67], [0.679, 0.326, 19.744], [8.556, 8.902, 23.866], [8.54, 3.553, 19.72], [6.155, 3.656, 21.854], [7.258, 3.032, 12.47], [8.887, 9.066, 17.504], [2.86, 3.717, 20.036], [7.407, 3.654, 23.44], [3.31, 8.908, 23.863], [6.114, 8.905, 23.808], [4.746, 8.906, 22.333], [5.642, 7.052, 18.38], [9.998, 8.904, 22.344], [3.309, 1.904, 23.862], [7.352, 9.499, 18.909], [3.626, 3.654, 22.045], [4.845, 0.485, 17.93], [2.463, 8.317, 15.91], [1.603, 5.095, 19.339], [3.63, 7.155, 22.053], [6.604, 2.097, 13.933], [4.746, 1.906, 22.333], [7.41, 0.153, 23.44], [0.865, 1.906, 23.821], [9.998, 1.905, 22.345], [2.16, 3.653, 23.443], [6.009, 0.606, 19.614], [1.609, 3.089, 16.748], [8.879, 7.157, 22.048], [6.109, 5.405, 23.81], [2.16, 7.154, 23.444], [6.156, 7.153, 21.852], [0.908, 7.157, 21.859], [4.362, 5.177, 20.189], [3.629, 0.157, 22.046], [3.902, 3.374, 18.284], [8.192, 3.248, 15.958], [2.164, 0.154, 23.445], [10.392, 8.902, 20.225], [5.108, 5.049, 18.227], [1.999, 3.998, 14.047], [9.654, 4.005, 18.138], [2.305, 10.161, 18.733], [0.862, 5.408, 23.812], [0.13, 1.764, 14.612], [8.552, 5.407, 23.863], [4.743, 5.404, 22.335], [1.418, 5.167, 17.275], [6.114, 1.907, 23.807], [5.153, 9.002, 20.158], [3.3, 5.907, 17.142], [2.164, 2.22, 14.792], [7.048, 4.742, 18.877], [8.882, 0.154, 22.054], [0.908, 0.153, 21.864], [6.157, 0.153, 21.854], [6.768, 7.762, 19.759], [9.994, 5.407, 22.339], [1.88, 2.051, 19.345], [0.238, 5.117, 13.474], [4.135, 6.689, 15.014], [1.359, 9.729, 13.919], [3.892, 2.046, 15.816], [0.692, 7.032, 17.86], [9.921, 2.09, 16.845], [9.661, 0.061, 13.648], [7.882, 7.808, 16.078], [9.561, 5.348, 20.339], [4.418, 8.354, 13.212], [1.925, 0.431, 16.22], [10.314, 9.324, 15.891], [3.798, 5.753, 13.022], [5.83, 4.887, 16.333], [2.606, 9.6, 11.895], [8.217, 5.413, 16.746], [3.794, 8.595, 17.958], [6.185, 2.208, 16.18], [3.574, 3.664, 11.441]]}, "structure_after_r2SCAN": {"cell_angstrom": [10.5, 10.5, 29.0], "elements": "O O O O Si O Si O O O O O Si O O Si Si Si O Si Si O O O Si O Si O O Si O O O Si O O O O O Si Si O O Si O O O O O Si Si O O O O O O Si Si O Si O O O Si Si O O Si O O Si O O Hf Hf O O O O O O O O O Hf Hf O Hf O Hf Hf Hf Hf O O Hf O Hf O O O O O O O O Hf Hf O Hf Hf Hf O O O Hf O O O O O O Hf O Hf O O O O O O Hf Hf O O O Hf O O O O Hf Hf O Pm Pm O O O Pm Pm O O O O O O O Pm Pm Pm Pm O", "tags": "10110000110111101011100100001110110111110001000101110100000011100101001011211212112221121211122221221211121222221122222121121111121221211112221211111111111111111111", "positions_angstrom": [[3.438, 8.497, 10.039], [8.443, 6.073, 7.675], [5.9, 4.683, 11.816], [5.416, 10.078, 11.592], [9.724, 2.888, 8.156], [2.887, 0.908, 7.86], [4.263, 3.494, 6.828], [10.034, 6.24, 5.665], [0.724, 8.759, 10.056], [2.632, 1.616, 12.811], [4.219, 4.968, 6.161], [9.818, 6.543, 10.129], [3.688, 1.71, 8.987], [6.565, 7.366, 11.779], [1.912, 6.349, 9.972], [7.697, 0.242, 5.686], [2.398, 2.612, 11.559], [8.454, 5.959, 6.042], [6.634, 1.888, 10.892], [4.268, 5.114, 11.719], [6.841, 9.168, 15.258], [3.634, 6.554, 8.023], [2.22, 6.694, 5.859], [0.159, 0.464, 11.47], [1.938, 1.7, 6.774], [7.77, 4.581, 5.451], [6.352, 8.117, 5.945], [4.83, 7.526, 5.801], [7.614, 5.437, 10.017], [6.039, 0.499, 10.393], [9.039, 2.328, 12.15], [3.028, 2.708, 6.072], [8.92, 8.754, 8.736], [8.985, 5.602, 9.119], [8.655, 2.882, 6.969], [9.456, 1.975, 9.5], [-0.283, 5.54, 15.374], [8.153, 5.153, 12.568], [2.838, 1.53, 10.361], [10.132, 1.907, 10.999], [7.491, 9.409, 8.329], [9.236, 10.458, 5.242], [0.541, 7.594, 7.76], [1.437, 9.667, 15.35], [6.641, 9.567, 5.213], [3.904, 3.24, 8.421], [10.012, 4.357, 8.791], [7.039, 9.926, 9.76], [6.643, 8.289, 7.528], [3.38, 6.978, 9.573], [7.101, 5.838, 11.522], [6.924, 9.151, 13.589], [7.672, 0.173, 7.32], [0.75, 7.211, 12.226], [0.144, 10.117, 7.527], [0.609, 8.67, 5.358], [5.844, 3.1, 6.657], [0.024, 8.908, 8.608], [0.727, 7.261, 6.159], [7.322, 1.73, 5.134], [0.716, 7.184, 10.638], [0.857, 3.011, 11.158], [4.417, 6.063, 10.429], [1.306, 0.767, 5.602], [0.179, 10.134, 5.897], [5.786, 8.704, 12.459], [0.671, 2.4, 7.575], [7.626, 10.528, 15.781], [3.73, 6.478, 6.426], [7.495, 7.1, 5.399], [5.028, 0.873, 9.204], [7.357, 3.101, 6.04], [7.211, 2.234, 18.602], [9.654, 2.255, 19.921], [7.203, 7.457, 23.088], [2.917, 1.849, 17.534], [5.323, 8.944, 15.713], [8.351, 2.208, 23.516], [9.802, 0.457, 17.802], [8.677, 3.959, 21.703], [4.525, 2.111, 19.952], [8.378, 7.542, 18.548], [3.101, 5.704, 23.513], [0.704, 3.955, 21.51], [0.664, 9.207, 23.468], [-0.17, 7.181, 19.337], [0.503, 0.645, 19.394], [8.352, 9.206, 23.516], [8.326, 3.841, 19.374], [5.952, 3.96, 21.503], [7.179, 3.02, 12.387], [8.936, 9.189, 17.287], [2.528, 4.149, 19.753], [7.204, 3.958, 23.089], [3.107, 9.211, 23.512], [5.911, 9.209, 23.457], [4.543, 9.21, 21.983], [5.271, 7.372, 18.13], [9.795, 9.208, 21.994], [3.106, 2.208, 23.512], [7.206, 9.737, 18.539], [3.423, 3.958, 21.695], [4.763, 0.794, 17.6], [2.452, 8.514, 15.827], [1.298, 5.54, 19.003], [3.427, 7.458, 21.703], [6.383, 1.96, 13.684], [4.542, 2.21, 21.982], [7.206, 0.456, 23.089], [0.662, 2.209, 23.471], [9.794, 2.209, 21.995], [1.956, 3.956, 23.093], [5.922, 0.875, 19.32], [1.321, 3.307, 16.52], [8.676, 7.461, 21.698], [5.906, 5.709, 23.46], [1.956, 7.458, 23.094], [5.953, 7.456, 21.501], [0.705, 7.461, 21.509], [4.085, 5.535, 19.868], [3.426, 0.46, 21.696], [3.637, 3.715, 18.086], [7.794, 3.444, 15.689], [1.961, 0.457, 23.094], [10.164, 9.198, 19.801], [4.845, 5.36, 17.885], [1.704, 4.04, 13.61], [9.437, 4.304, 17.787], [2.202, 10.527, 18.507], [0.659, 5.712, 23.461], [0.009, 1.817, 14.525], [8.349, 5.71, 23.512], [4.54, 5.707, 21.985], [1.042, 5.41, 16.917], [5.91, 2.211, 23.456], [4.981, 9.366, 19.82], [2.938, 5.963, 16.723], [2.01, 2.447, 14.647], [6.78, 4.995, 18.507], [8.679, 0.458, 21.703], [0.705, 0.457, 21.514], [5.954, 0.457, 21.503], [6.542, 8.03, 19.414], [9.79, 5.711, 21.988], [1.668, 2.408, 19.127], [-0.014, 5.283, 13.208], [4.053, 6.929, 14.906], [1.377, 9.774, 13.715], [3.777, 2.476, 15.671], [0.15, 7.342, 17.43], [9.604, 2.379, 16.532], [9.685, 0.065, 13.546], [7.845, 8.029, 15.873], [9.332, 5.605, 20.012], [4.322, 8.435, 13.032], [2.032, 0.594, 15.955], [10.322, 9.497, 15.648], [3.863, 5.714, 13.1], [5.626, 5.588, 16.028], [2.657, 9.795, 11.78], [7.937, 5.615, 16.449], [3.833, 9.152, 17.606], [6.035, 2.063, 15.867], [3.462, 3.778, 11.329]]}, "notes_on_the_results": {"known_limit": "Where our DFT code holds a lanthanide's 4f shell in the core, it uses pslibrary's PAW files with an added f projector. That projector was set by agreement with VASP, so a repeat in VASP isn't wholly independent. "}, "run_times": ["melt and quench of 2 cells with the learned potential PET-MAD, 64 runs (164 atoms): 2,072 to 5,028 s each on 4 vCPUs (AMD EPYC, Intel Xeon).", "r²SCAN relaxation in our DFT code, 128 runs (164 atoms): 156 to 1,005 s each on 16 vCPUs (AMD EPYC, Intel Xeon).", "HSE06 single point in our DFT code, 4 runs (164 atoms): 430 to 716 s each on 16 vCPUs (AMD EPYC, Intel Xeon)."]}